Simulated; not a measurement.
{"formula": "Cs5NpS6", "space_group": "C2/m", "property": "band gap", "method": {"name": "HSE06, without phonons or spin–orbit coupling, but for the values that name the coupling", "program": "dft", "known_error": "In our three tests on gaps that end in an empty f level, HSE06 without spin–orbit coupling lay 0 to 1.1 eV above the measured optical gap."}, "notes": ["The change that spin–orbit coupling makes to the gap is from HSE06 made self-consistent with it.", "Coordinates of k are in the reciprocal axes of the conventional cell."], "structure": {"cell": {"a": 8.311, "b": 13.914, "c": 7.864, "beta": 110.07}, "sites": [["Cs", "2a", 0, 0, 0], ["Cs", "4g", 0, 0.3171, 0], ["Cs", "4h", 0, 0.1617, 0.5], ["Np", "2d", 0, 0.5, 0.5], ["S", "4i", 0.3245, 0, 0.7029], ["S", "8j", 0.1903, 0.3724, 0.6937]], "relaxed_in": "r²SCAN+rVV10", "starting_structure": "a calculated one from the Alexandria database"}, "values": {"band_gap_eV": 1.86, "gap_type": "indirect, but nearly direct", "valence_top_at": "zone-boundary point k = (0.5, 0.5, −0.5)", "conduction_bottom_at": "zone-boundary point k = (0, 0, 0.5)", "least_direct_gap_eV": 1.87, "least_direct_gap_at": "zone-boundary point k = (0.5, 0.5, −0.5)", "band_gap_with_spin_orbit_eV": 1.49, "gap_type_with_spin_orbit": "indirect", "least_direct_gap_with_spin_orbit_eV": 1.54}, "ground_state": {"method": "r²SCAN+rVV10", "program": "dft", "energy_above_hull_meV_per_atom": 108, "band_gap_eV": 0.62, "band_gap_with_spin_orbit_eV": 0.46, "magnetic_order": "none"}, "notes_on_the_results": {"notes": ["The coupling changes the ground state's gap by at most a third, and on average narrows its direct gaps by under a third of the least one, so the bands are taken not to be inverted by it."]}, "run_times": {"this_property": ["HSE06 single point with band energies (12 atoms, 36 k-points, bands at 4 k-points): 1.9 min on 32 vCPUs (Intel Xeon).", "HSE06 single point with band energies, 2 runs (12 atoms): 1.9 min (12 k-points, bands at 4 k-points) and 3.6 min (3×3×3 k-mesh, bands at 6 k-points) on 16 vCPUs (Intel Xeon).", "HSE06+SOC single point with band energies (12 atoms, 3×3×3 k-mesh, bands at 2 k-points): 19 min on 32 vCPUs (Intel Xeon).", "Together these used 13 vCPU-hours."]}}